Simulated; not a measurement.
{"formula": "SrTaS3", "space_group": "Pnma", "property": "electric field gradients and quadrupole couplings", "method": {"name": "r²SCAN", "program": "dft", "known_error": "In our tests on 74 crystals, none a known magnet or with a U, 83 quadrupole couplings lay typically 10% from the measured ones, but small ones can be far off, and in four salts with nearly degenerate d orbitals Fe's Mössbauer splittings were mostly 1.6 to 3 times too large."}, "notes": ["The gradients are for atoms at rest. Vzz is the tensor's principal value of largest size. A coupling is the size of eQVzz/h, for the isotope's tabulated quadrupole moment Q (Stone, IAEA, INDC(NDS)-0833, 2021). A site's number counts its element's sites in the structure's order.", "Spin–orbit coupling is left out, which can move the gradients at and beside Ta. In our tests it moved some heavy elements' by next to nothing, and Bi's in Bi₂Se₃ by over half.", "The gradients are those of the magnetic state, whose order, uneven filling of the orbitals or slight distortion can give a site a gradient or an asymmetry that the structure's symmetry forbids. Where it makes a site's atoms differ, the largest is given. An NQR line leaves out the hyperfine field of that order, which would split it.", "The remaining notes are on the crystal's structure and ground state.", "r²SCAN can give a metal moments that are too large, or that the real one lacks, and can choose the wrong order."], "caution": "Some of these results are doubtful; see the notes after them.", "values": {"sites": {"Sr": {"Vzz_1e21_V_per_m2": 2.14, "asymmetry": 0.89, "isotope": "87Sr", "quadrupole_coupling_size_MHz": 15.8, "highest_NQR_line_MHz": 2.46}, "Ta": {"Vzz_1e21_V_per_m2": -14.1, "asymmetry": 0.42, "isotope": "181Ta", "quadrupole_coupling_size_MHz": 1083, "highest_NQR_line_MHz": 228}, "S1": {"Vzz_1e21_V_per_m2": -1.53, "asymmetry": 0.13, "Vzz_axis": "along b", "isotope": "33S", "quadrupole_coupling_size_MHz": 2.56, "highest_NQR_line_MHz": 1.29}, "S2": {"Vzz_1e21_V_per_m2": -4.35, "asymmetry": 0.58, "Vzz_axis": "at 89° to its shortest bond (to Ta)", "isotope": "33S", "quadrupole_coupling_size_MHz": 7.3, "highest_NQR_line_MHz": 3.85}, "S3": {"Vzz_1e21_V_per_m2": 1.92, "asymmetry": 0.1, "Vzz_axis": "along b", "isotope": "33S", "quadrupole_coupling_size_MHz": 3.22, "highest_NQR_line_MHz": 1.61}}}, "structure": {"cell": {"a": 8.369, "b": 3.661, "c": 13.865}, "sites": [["Sr", "4c", 0.0672, 0.25, 0.1724], ["Ta", "4c", 0.3457, 0.25, 0.9451], ["S", "4c", 0.2156, 0.25, 0.7905], ["S", "4c", 0.3317, 0.25, 0.5059], ["S", "4c", 0.4694, 0.25, 0.1085]], "relaxed_in": "r²SCAN", "starting_structure": "a calculated one from the Alexandria database"}, "ground_state": {"method": "r²SCAN", "program": "dft", "energy_above_hull_meV_per_atom": 104, "magnetic_order": "antiferromagnetic"}, "notes_on_the_results": {"notes": ["By Löwdin's projections, S1's p orbital along the axis of Vzz holds 1.60 electrons, and the two across it 1.56 each on average; S2's p orbital along the axis of Vzz holds 1.63 electrons, and the two across it 1.52 each on average; S3's p orbital along the axis of Vzz holds 1.50 electrons, and the two across it 1.54 each on average. These counts move charge from anions to cations, so they compare only between sites with like neighbours, and to about 0.03 electron. In our tests an imbalance of under 0.2 electron followed the gradient poorly.", "At Sr and Ta, a coarser mesh of k-points may change the gradient by up to a quarter, or by 0.04 × 10²¹ V/m² where it is small.", "Where the asymmetry is near 1, Vzz's sign and axis say little."]}, "run_times": {"this_property": ["r²SCAN single point with electric field gradients, 2 runs (20 atoms, spin-polarised): 1.7 min (468 k-points) and 2.0 min (210 k-points) on 16 vCPUs.", "r²SCAN single point (20 atoms, 210 k-points, spin-polarised): 40 s on 16 vCPUs (AMD EPYC).", "Together these used 69 vCPU-minutes."]}}